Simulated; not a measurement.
{"formula": "Ca3Rh2Zn3", "space_group": "Cmcm", "property": "optical response and colour of a metal", "method": {"name": "r²SCAN", "program": "dft", "known_error": "In our tests on 21 metals, its reflectance near 633 nm missed the measured one by 4 percentage points in the median, but by 19 to 28 in copper, TiN and AuAl₂, and in an earlier test by 38 in VN."}, "notes": ["The spectrum is that of independent particles, without local fields or spin–orbit coupling. The free electrons' damping isn't calculated, but taken as 0.1 eV. The transitions between bands are smeared by 0.1 eV, and their lifetimes, which would smooth peaks and dips, are left out.", "A reflectance is a flat surface's at normal incidence, and the colour is that of its mirror reflection in daylight. They and ε are means over polarisations. The film is free-standing and has that mean ε, and the sunlight is AM1.5G. The sphere is far smaller than the wavelength, and a value for a range is a mean over photon energy.", "The lowest plasmon is taken as the first energy at which ε₁ rises through zero with an ε₂ under 2, or under 5 if that zero is sharp. The strongest peak of energy loss can lie far higher. Over 8 eV ε₁ often grazes zero, so the plasmon can be many eV wide, and another zero could have counted. Its energy hasn't been tested against measurement."], "structure": {"cell": {"a": 4.382, "b": 10.343, "c": 14.861}, "sites": [["Ca", "4c", 0, 0.1217, 0.25], ["Ca", "8f", 0, 0.4151, 0.1033], ["Rh", "8f", 0, 0.2863, 0.5991], ["Zn", "4c", 0, 0.8139, 0.25], ["Zn", "8f", 0, 0.1311, 0.0381]], "relaxed_in": "r²SCAN", "starting_structure": "a calculated one from the Alexandria database"}, "values": {"unscreened_plasma_energy_of_free_electrons_eV": 3.26, "least_unscreened_plasma_energy_over_polarisations_eV": 2.49, "polarisation_of_plasmon_and_onset": "along c", "lowest_plasmon_eV": 11.04, "interband_onset_eV": null, "reflectance_percent": {"450 nm": 54, "550 nm": 56, "633 nm": 57, "650 nm": 58}, "permittivity_at_633_nm": {"ε1": -6.2, "ε2": 14}, "interband_ε2": {"0.5 eV": 82, "0.75 eV": 42, "1 eV": 36, "1.25 eV": 23, "1.5 eV": 21, "2 eV": 13, "3 eV": 8.4, "5 eV": 3.2}, "plasmonic_quality_−ε1/ε2_at_633_nm": 0.45, "colour_CIELAB": {"L*": 79, "a*": -1, "b*": 1, "C*": 2}, "sunlight_absorbed_by_an_opaque_piece_percent": 39, "daylight_through_a_10_nm_film_percent": 32, "width_of_hyperbolic_range_eV": 0.0, "absorption_of_a_small_sphere_in_water_um2_per_um3": {"400 to 700 nm": 23, "700 to 1350 nm": 6.2}, "mean_interband_ε2_from_800_to_2500_nm": 37}, "ground_state": {"method": "r²SCAN", "program": "dft", "energy_above_hull_meV_per_atom": 14, "magnetic_order": "none"}, "notes_on_the_results": {"notes": ["The free electrons' plasma energy is 3.26 eV (3.1 along a, 2.5 along b and 4.0 along c). The plasmon is given for light polarised along c, where the crystal conducts best. That polarisation's ε₁ first rises through zero at 7.02 eV, but with an ε₂ of 2.1 that is too damped to count as a plasmon. With such a loss a zero counts only if its width is under a fifth of its energy, and this one's width is more than that energy. The lowest zero that is sharp, or has little loss, is the plasmon at 11.04 eV.", "For light polarised along c, the ε₂ of the transitions between bands is already over 1 at 0.3 eV, the lowest energy that is looked at, so no onset is given. A clear window, in which it stays under 1 just above the plasmon, is looked for only where the plasmon lies under 5 eV.", "At 633 nm, by axis, ε is −9.7 + 14i along a, 0.35 + 10i along b and −9.1 + 16i along c. Depending on the polarisation, it reflects 65% along a, 42% along b and 64% along c, a contrast of 23 points.", "Between 0.5 and 5 eV, a small sphere of it in water absorbs with its most prominent peak at 4.96 eV, where its cross-section for each volume is 113 μm² per μm³ and ε is −2.6 + 3.6i for the polarisation that absorbs most. The sphere's plasmon needs ε₁ near −3.5 and a small ε₂.", "From 5.73 eV to 6.39 eV, ε₁ is negative for one polarisation and positive for another, and that is the widest of several such stretches. But to count as hyperbolic it has to be larger in size than ε₂ in both, and no such range is 0.05 eV wide. Within that stretch it comes nearest at 6.16 eV, where ε is 0.70 + 3.4i along a, −0.63 + 3.1i along b and −0.26 + 2.7i along c.", "The remaining notes are on the crystal's structure and ground state.", "Another structure of this formula, one from Alexandria in space group Pnma, lies 10 meV per atom below the crystal."]}, "run_times": {"this_property": ["r²SCAN single point with independent-particle optics (16 atoms, 240 k-points, 120-point k-mesh for the optics, 248 bands, k·p interpolation between the k-points): 1.9 min on 16 vCPUs (Intel Xeon)."]}}